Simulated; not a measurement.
{"formula": "Bi4ZnO9", "space_group": "P2/c", "property": "band gap under pressure", "method": {"name": "r²SCAN, from cells of slightly less and more volume with the shape and atoms relaxed, at 0 K", "program": "dft", "known_error": "In our tests of r²SCAN on nine mostly stiff crystals without moments, the gap's dE/d ln V was on average 1.0 eV from the measured one and its dE/dP 7 meV per GPa, though a soft crystal's error per GPa can be many times that."}, "notes": ["The slopes leave out spin–orbit coupling, which can change them.", "The remaining notes are on the crystal's structure and ground state.", "The gap of an oxide of Zn, Cd, In or tetravalent Sn in r²SCAN is often half the real one."], "caution": "Some of these results are doubtful; see the notes after them.", "values": {"gap_slope_with_pressure_meV_per_GPa": null, "gap_slope_with_log_volume_eV": null, "least_direct_gap_slope_with_log_volume_eV": null, "hydrostatic_bulk_modulus_GPa": 83.8}, "structure": {"cell": {"a": 8.088, "b": 5.689, "c": 11.117, "beta": 127.99}, "sites": [["Bi", "4g", 0.205, 0.1853, 0.0628], ["Bi", "4g", 0.3697, 0.2836, 0.8487], ["Zn", "2e", 0, 0.21, 0.25], ["O", "2f", 0.5, 0.0514, 0.25], ["O", "4g", 0.1211, 0.1455, 0.6118], ["O", "4g", 0.1686, 0.3783, 0.2039], ["O", "4g", 0.2404, 0.0011, 0.4133], ["O", "4g", 0.3099, 0.4538, 0.9993]], "relaxed_in": "r²SCAN", "starting_structure": "a calculated one from the Materials Project"}, "ground_state": {"method": "r²SCAN", "program": "dft", "energy_above_hull_meV_per_atom": 64, "band_gap_eV": 1.65, "band_gap_with_spin_orbit_eV": 1.64, "magnetic_order": "none"}, "notes_on_the_results": {"notes": ["With 2% less and more volume (steps of 0.02 in ln V), and the shape and atoms relaxed, the pressure changes by +1.76 and −1.59 GPa, which is a bulk modulus of 83.8 GPa. Each 1% of volume changes a by 0.38%, b by 0.31% and c by 0.16%, and the angles too.", "The r²SCAN gap changes by +44 meV when squeezed and by −53 meV when stretched. Those make no single slope. The squeezed side alone gives a dE/d ln V of −2.19 eV and the stretched side −2.67, and neither counts as a result.", "The least direct gap changes by +45 meV when squeezed and by −55 meV when stretched. Those make no single slope. The squeezed side alone gives a dE/d ln V of −2.24 eV and the stretched side −2.74, and neither counts as a result.", "The remaining notes are on the crystal's structure and ground state.", "The crystal's relaxation moved far from the starting structure."]}, "run_times": {"this_property": ["r²SCAN relaxation in a fixed cell, 7 runs (28 atoms, 100 k-points): from 33 s (3 steps) to 64 s (7 steps) on 16 vCPUs (AMD EPYC), summing to 5.6 min.", "r²SCAN single point with band energies, 3 runs (28 atoms, 24 k-points): from 11 s (bands at 37 k-points) to 16 s (bands at 59 k-points) on 16 vCPUs (AMD EPYC), summing to 43 s.", "Together these used 1.7 vCPU-hours."]}}